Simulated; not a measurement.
{"formula": "KUI2Br8", "space_group": "P-1", "property": "Bader charges", "method": {"name": "r²SCAN+rVV10, with Bader's analysis of the density", "program": "our DFT code", "known_error": "In our tests on over 100 crystals, our DFT code's and VASP's mean charges of an element differed by 0.01 e in the median, and by about 0.3 e at most, in perchlorates, where our DFT code's match a calculation with all the electrons."}, "notes": ["Sites are numbered by element in the order of the structure's list, and are given only where an element's atoms differ by 0.05 e or more.", "A Bader charge is not an oxidation state: in a salt it's usually smaller, and in an alloy it also counts how the atoms share the space.", "Our own script averages the atoms' charges, and gives any maximum of the density on a bond between two like atoms of a non-metal or metalloid to those atoms.", "The values leave out spin–orbit coupling.", "The remaining notes are on the crystal's structure and ground state.", "A partly filled 5f shell has several states in r²SCAN, and a calculation can end in one that is up to 0.1 eV per atom above the lowest, with another gap and another ranking of the magnetic orders.", "The ground state's moments on uranium are the spins alone, without the orbital moments that spin–orbit coupling brings. The real moments on uranium, and their order, may be quite different, or they may vanish.", "r²SCAN puts the filled 5f levels of uranium too high and the empty ones too low, so the real gap may be much wider than r²SCAN's, as it was by 1.5 to 2 eV in our tests of three dioxides.", "With spin–orbit coupling a gap in r²SCAN+rVV10 is usually too narrow, so it needn't be nearer the real one than the gap without.", "r²SCAN+rVV10 can choose the wrong magnetic order, or give one to a crystal that really has none."], "caution": "The crystal's structure or ground state is in some doubt; see the notes after the results.", "values": {"mean_charges_e": {"K": 0.86, "U": 2.26, "I": 0.21, "Br": -0.44}, "charges_of_unlike_sites_e": {"Br1": -0.51, "Br2": -0.5, "Br3": -0.44, "Br4": -0.32}, "mean_basin_volumes_Å3": {"K": 22.2, "U": 18.6, "I": 46.1, "Br": 39.0}}, "structure": {"cell": {"a": 6.756, "b": 8.35, "c": 9.016, "alpha": 102.45, "beta": 88.68, "gamma": 105.29}, "sites": [["K", "1a", 0, 0, 0], ["U", "1b", 0, 0, 0.5], ["I", "2i", 0.4581, 0.519, 0.7618], ["Br", "2i", 0.0576, 0.7792, 0.6598], ["Br", "2i", 0.1051, 0.8038, 0.2519], ["Br", "2i", 0.3994, 0.1825, 0.5523], ["Br", "2i", 0.4941, 0.1929, 0.052]], "relaxed_in": "r²SCAN+rVV10", "starting_structure": "a calculated one from the Alexandria database"}, "ground_state": {"method": "r²SCAN+rVV10", "program": "our DFT code", "energy_above_hull_meV_per_atom": 42, "magnetic_order": "ferromagnetic", "kind_of_order_is_decided_in_this_method": false}, "notes_on_the_results": {"notes": ["The basins leave out 7% of the cell, where the density is under 0.001 electrons per bohr³.", "The remaining notes are on the crystal's structure and ground state.", "The magnetic order is undecided, since the lowest states are too close to rank with confidence."]}, "run_times": {"this_property": ["Our DFT code, r²SCAN+rVV10 single point with Bader charges (12 atoms, 80 k-points, spin-polarised): 1.8 min on 16 vCPUs (Intel Xeon)."]}}